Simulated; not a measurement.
{"formula": "FeSO4", "space_group": "Cmcm", "property": "surface energy and band edges", "of": {"face": "(0 0 1)", "termination": "half a plane of Fe, with O at 0.43 Å beneath it as cut"}, "method": {"name": "r²SCAN+U (U = 2.5 eV on Fe) on a slab", "program": "dft", "known_error": "Magnets with a gap are untested, and on ten faces of other crystals ionisation energies were on average 0.8 eV too low in r²SCAN and 0.4 eV off in HSE06, and up to 1.7 and 1.1 too low. No slab in those tests had a U."}, "notes": ["Those differ slightly, which adds to the error of any difference between the runs, and can by itself fail a check.", "The slab was started in the crystal's magnetic order, and no other was tried at the face.", "The band edges are the crystal's own, and leave out the face's states in the gap.", "The moments are sizes, for each element's outermost atoms, however deep those lie. Each is within a sphere whose radius is about 0.4 of its atom's shortest bond, so a change in that bond at the face changes the value by that alone.", "The cut leaves half of one plane on each side, and a face that ends in a whole plane can have very different values.", "The cut breaks 14.2 Fe–O (2.04 to 2.20 Å) bonds per nm², for the two new faces together.", "The slab is bare and stoichiometric. A learned potential (PET-OMat) chose its cut and starting positions, from which r²SCAN+U relaxed it, with its middle held. A reconstruction may have been missed.", "The remaining notes are on the crystal's structure and ground state.", "In our tests on oxides, the gap in r²SCAN with a U missed measured ones by 0.5 eV on average, and was about as often too wide as too narrow.", "r²SCAN+U can choose the wrong magnetic order, or give one to a crystal that really has none."], "caution": "Some of these results are doubtful; see the notes after them.", "structure": {"cell": {"a": 5.274, "b": 8.015, "c": 6.606}, "sites": [["Fe", "4a", 0, 0, 0], ["S", "4c", 0, 0.349, 0.25], ["O", "8f", 0, 0.2483, 0.0651], ["O", "8g", 0.2312, 0.4571, 0.25]], "relaxed_in": "r²SCAN+U (U = 2.5 eV on Fe)", "starting_structure": "a calculated one from the Materials Project", "slab": {"atoms": 144, "thickness_A": 19.8, "surface_cell": {"a": 8.01, "b": 10.55, "gamma": 90.0}}}, "values": {"surface_energy_J_per_m2": 0.74, "ionisation_energy_eV": 5.34, "electron_affinity_eV": 2.07, "gap_at_face_eV": 2.48, "empty_surface_states_below_conduction_bottom_eV": 0.8, "tensile_surface_stress_averaged_over_directions_N_per_m": -0.2, "outer_atoms_move_out_from_slab_middle_A": {"Fe": -0.38}, "moment_within_spheres_of_topmost_atoms_μB": {"Fe": 3.32}, "their_moment_within_spheres_in_the_crystal_μB": {"Fe": 3.46}}, "ground_state": {"method": "r²SCAN+U", "program": "dft", "energy_above_hull_meV_per_atom": 0, "magnetic_order": "antiferromagnetic"}, "notes_on_the_results": {"notes": ["A calculation of the band edges in HSE06 failed.", "In the slab's middle, the orbitals that have a U started from the crystal's own filling. Near its faces they went on from a thinner slab's, which had started from that too. The free atoms were slightly shaken. Some or all of the outer Fe ions ended in another filling than the crystal's. The outer ions' other fillings weren't searched, and one may lie lower."]}, "run_times": {"this_property": ["The learned potential PET-OMat, first guess at the structure, which DFT may not use (24 atoms): 10 s on 4 vCPUs (Intel Xeon).", "The learned potential PET-OMat, screening and relaxations of candidate slabs, 4 runs: from 1.7 min (at most 96 atoms, 1 face) to 6.0 min (at most 200 atoms, 4 faces) on 16 vCPUs (Intel Xeon), summing to 15 min.", "r²SCAN+U relaxation in a fixed cell, 12 runs (spin-polarised): from 53 s (24 atoms, 72 k-points, 6 steps) to 10 min (96 atoms, 4 k-points, cell with vacuum, 8 steps) on 16 vCPUs (AMD EPYC), summing to 57 min.", "r²SCAN+U single point (24 atoms, 60 k-points, spin-polarised): 33 s on 4 vCPUs (AMD EPYC).", "r²SCAN+U single point, 16 runs (spin-polarised): from 11 s (24 atoms, 72 k-points) to 4.9 min (144 atoms, 6 k-points, cell with vacuum) on 16 vCPUs (AMD EPYC), summing to 33 min.", "r²SCAN+U single point with band energies, 5 runs (spin-polarised, cell with vacuum): from 6.2 min (144 atoms, 6 k-points, bands at 17 k-points) to 8.4 min (144 atoms, 6 k-points, bands at 14 k-points) on 16 vCPUs (AMD EPYC), summing to 36 min.", "r²SCAN+U single point with band energies, 2 runs (24 atoms, bands at 1 k-point, spin-polarised): 15 s (24 k-points) and 17 s (36 k-points) on 4 vCPUs (AMD EPYC).", "r²SCAN+U relaxation in a fixed cell (96 atoms, 4 k-points, spin-polarised, cell with vacuum, 5 steps): 39 min on 16 vCPUs (AMD EPYC).", "HSE06 single point with band energies (24 atoms, 24 k-points, bands at 1 k-point, spin-polarised): 55 s on 16 vCPUs (AMD EPYC).", "HSE06 single point, with its SCF unconverged, 3 runs (96 atoms, 4 k-points, spin-polarised, cell with vacuum): 24 to 39 min each on 32 vCPUs (AMD EPYC), summing to 88 min.", "HSE06 single point, with its SCF unconverged, 2 runs (72 atoms, 4 k-points, spin-polarised, cell with vacuum): 18 to 20 min each on 16 vCPUs (AMD EPYC).", "HSE06 single point, unfinished (96 atoms, 4 k-points, spin-polarised, cell with vacuum): 5.0 h on 32 vCPUs (AMD EPYC).", "HSE06 single point, unfinished, 2 runs (72 atoms, 4 k-points, spin-polarised, cell with vacuum): 5.0 h each on 16 vCPUs (AMD EPYC).", "Together these used 426 vCPU-hours.", "These runs were for 5 cuts of its faces together."]}}